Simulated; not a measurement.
{"formula": "Na2ZnSnO4", "space_group": "P2/m", "property": "spin–orbit splittings at the band edges", "method": {"name": "r²SCAN with spin–orbit coupling", "program": "dft", "known_error": "In our tests on 11 semiconductors with no atom heavier than tellurium, r²SCAN's split-off energies were typically 5% under the measured ones (in Carrier and Wei, arXiv:cond-mat/0403409), while its gaps are usually too narrow, and its spin splittings have had only one test against measurement (Sakano et al., arXiv:1205.3005)."}, "notes": ["The bands, and so the gap, were made self-consistent with spin–orbit coupling, with no atom moved.", "The crystal has an inversion, which with time reversal keeps every level twofold, so no band's spins are split.", "Coordinates of k are in the reciprocal axes of the conventional cell.", "The remaining notes are on the crystal's structure and ground state.", "The gap of an oxide of Zn, Cd, In or tetravalent Sn in r²SCAN is often half the real one."], "structure": {"cell": {"a": 5.413, "b": 3.136, "c": 5.677, "beta": 108.72}, "sites": [["Na", "1a", 0, 0, 0], ["Na", "1e", 0.5, 0.5, 0], ["Zn", "1f", 0, 0.5, 0.5], ["Sn", "1g", 0.5, 0, 0.5], ["O", "2m", 0.2464, 0, 0.7017], ["O", "2n", 0.2732, 0.5, 0.286]], "relaxed_in": "r²SCAN", "starting_structure": "a calculated one, made by putting other elements into a structure from the Materials Project or the Crystallography Open Database and relaxing it with the learned potential PET-OMat"}, "values": {"r²SCAN_gap_without_the_coupling_eV": 2.26, "r²SCAN_gap_with_the_coupling_eV": 2.27, "valence_top_at": "zone-boundary point k = (0, 0, 0.5)", "conduction_bottom_at": "Γ", "valence_spin_splitting_meV": 0, "valence_spin_splitting_coefficient_α_eV_Å": 0, "conduction_spin_splitting_meV": 0, "conduction_spin_splitting_coefficient_α_eV_Å": 0}, "ground_state": {"method": "r²SCAN", "program": "dft", "energy_above_hull_meV_per_atom": 32, "magnetic_order": "none"}, "notes_on_the_results": {"notes": ["Without the coupling, neither edge is a threefold level that lies clear of the other bands, so no split-off energy is given."]}, "run_times": {"this_property": ["r²SCAN+SOC single point with band energies (8 atoms, 96 k-points, with a search for the band edges over many further k-points): 8 s on 16 vCPUs (Intel Xeon)."]}}